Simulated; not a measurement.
{"formula": "LaPrGeCl2", "space_group": "P3m1", "property": "effective masses", "method": {"name": "r²SCAN+rVV10 without spin–orbit coupling or phonons, as the bare bands' conductivity masses, averaged over each edge's carriers at 300 K", "program": "Our DFT code and BoltzTraP2 26.3.1", "known_error": "We have no test with 4f electrons in the core, and in our tests against HSE06 with spin–orbit coupling, r²SCAN's mean masses were 8% off for the electrons of 12 semiconductors and 13% off for the holes of nine, which were mostly too light."}, "notes": ["A carrier's mass is the harmonic mean over directions.", "The distance to the next band is the least at one k-point, among the states within 0.1 eV of the edge.", "Real 4f levels, which are left out, can lie within the gap, and then take the place of a band edge.", "Spin–orbit coupling splits a degenerate valence top, and can make the holes' density-of-states mass lighter.", "The remaining notes are on the crystal's structure and ground state.", "Pr is calculated as trivalent, with its 4f electrons held in the core, so their moment and levels are left out. Its PAW file is pslibrary's, regenerated with an added f projector that was set by agreement with VASP."], "caution": "The crystal's structure or ground state is in some doubt; see the notes after the results.", "values": {"electron_mass_mₑ": 0.34, "electron_masses_by_direction_mₑ": {"in the ab plane": 0.28, "along c": 0.65}, "electron_density_of_states_mass_mₑ": 0.98, "effective_density_of_conduction_states_at_300_K_per_cm3": 2.4e+19, "conduction_bottom_at": "M", "distance_to_the_next_conduction_band_eV": 1.84, "hole_mass_mₑ": 1.3, "hole_masses_by_direction_mₑ": {"in the ab plane": 0.92, "along c": 11}, "hole_density_of_states_mass_mₑ": 3.1, "effective_density_of_valence_states_at_300_K_per_cm3": 1.3e+20, "valence_top_at": "Γ", "distance_to_the_next_valence_band_eV": 0.0}, "structure": {"cell": {"a": 4.373, "c": 8.744}, "sites": [["La", "1a", 0, 0, 0], ["Pr", "1b", "1/3", "2/3", 0.388], ["Ge", "1c", "2/3", "1/3", 0.1955], ["Cl", "1a", 0, 0, 0.5589], ["Cl", "1b", "1/3", "2/3", 0.8287]], "relaxed_in": "r²SCAN+rVV10", "starting_structure": "a calculated one from the Open Quantum Materials Database"}, "ground_state": {"method": "r²SCAN+rVV10", "program": "our DFT code", "energy_above_hull_meV_per_atom": 18, "magnetic_order_without_4f_moments": "none"}, "notes_on_the_results": {"notes": ["Two bands meet at the valence top, to within 5 meV.", "The remaining notes are on the crystal's structure and ground state.", "The crystal's relaxation moved far from the starting structure.", "In r²SCAN+rVV10, a gap as narrow as this crystal's is often half the real one, or less."]}, "run_times": {"this_property": ["Our DFT code, r²SCAN+rVV10 single point with band energies, 2 runs (5 atoms, 196 k-points): 10 s (bands at 1 k-point) and 14 s (bands at 54 k-points) on 4 vCPUs (Intel Xeon).", "Our DFT code, r²SCAN+rVV10 single point with band energies, 5 runs (5 atoms, 196 k-points): from 5 s (bands at 320 k-points) to 13 s (bands at 238 k-points) on 16 vCPUs, summing to 45 s.", "BoltzTraP2, band interpolation and Boltzmann transport (5 atoms, 3 bands, 760 irreducible k-points): 32 s on 4 vCPUs (AMD EPYC).", "Together these used 16 vCPU-minutes."]}}